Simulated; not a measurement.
{"formula": "La2Cu3SnGe4", "space_group": "P-4m2", "property": "optical response and colour of a metal", "method": {"name": "r²SCAN", "program": "dft", "known_error": "In our tests on 21 metals, its reflectance near 633 nm missed the measured one by 4 percentage points in the median, but by 19 to 28 in copper, TiN and AuAl₂, and in an earlier test by 38 in VN."}, "notes": ["The spectrum is that of independent particles, without local fields or spin–orbit coupling. The free electrons' damping isn't calculated, but taken as 0.1 eV. The transitions between bands are smeared by 0.1 eV, and their lifetimes, which would smooth peaks and dips, are left out.", "A reflectance is a flat surface's at normal incidence, and the colour is that of its mirror reflection in daylight. They and ε are means over polarisations. The film is free-standing and has that mean ε, and the sunlight is AM1.5G. The sphere is far smaller than the wavelength, and a value for a range is a mean over photon energy.", "r²SCAN puts the filled d bands of Cu too high, so any transitions from them begin too low, in a true metal by some tenths of an eV. r²SCAN misplaces the f levels of La, so the transitions from or to them are unreliable.", "The lowest plasmon is taken as the first energy at which ε₁ rises through zero with an ε₂ under 2, or under 5 if that zero is sharp. The strongest peak of energy loss can lie far higher. Over 8 eV ε₁ often grazes zero, so the plasmon can be many eV wide, and another zero could have counted. Its energy hasn't been tested against measurement.", "The remaining notes are on the crystal's structure and ground state.", "r²SCAN puts grey tin, the reference for Sn, about 0.1 eV per atom too far below white tin, the metal (against the real difference in Mehl et al., arXiv:2010.07168). So a metal's formation energy can be about 0.1 eV too high for each Sn atom, as our fit to measured intermetallics also finds, with a wide scatter. That changes its energy above the hull only where elemental Sn is a competing phase."], "structure": {"cell": {"a": 4.383, "c": 10.259}, "sites": [["La", "2g", 0, 0.5, 0.267], ["Cu", "1a", 0, 0, 0], ["Cu", "2g", 0, 0.5, 0.6155], ["Sn", "1b", 0.5, 0.5, 0], ["Ge", "1c", 0.5, 0.5, 0.5], ["Ge", "1d", 0, 0, 0.5], ["Ge", "2g", 0, 0.5, 0.8483]], "relaxed_in": "r²SCAN", "starting_structure": "a calculated one from the Alexandria database"}, "values": {"unscreened_plasma_energy_of_free_electrons_eV": 3.29, "least_unscreened_plasma_energy_over_polarisations_eV": 1.41, "polarisation_of_plasmon_and_onset": "across c", "lowest_plasmon_eV": 14.16, "interband_onset_eV": null, "reflectance_percent": {"450 nm": 55, "550 nm": 57, "633 nm": 59, "650 nm": 59}, "permittivity_at_633_nm": {"ε1": -2.3, "ε2": 25}, "interband_ε2": {"0.5 eV": 68, "0.75 eV": 43, "1 eV": 37, "1.25 eV": 35, "1.5 eV": 30, "2 eV": 24, "3 eV": 16, "5 eV": 9.3}, "plasmonic_quality_−ε1/ε2_at_633_nm": 0.09, "colour_CIELAB": {"L*": 80, "a*": 1, "b*": 2, "C*": 2}, "sunlight_absorbed_by_an_opaque_piece_percent": 39, "daylight_through_a_10_nm_film_percent": 20, "width_of_hyperbolic_range_eV": 0.0, "absorption_of_a_small_sphere_in_water_um2_per_um3": {"400 to 700 nm": 13, "700 to 1350 nm": 4.4}, "mean_interband_ε2_from_800_to_2500_nm": 40}, "ground_state": {"method": "r²SCAN", "program": "dft", "energy_above_hull_meV_per_atom": 116, "magnetic_order": "none"}, "notes_on_the_results": {"notes": ["The free electrons' plasma energy is 3.29 eV (3.9 across c and 1.4 along c). The plasmon is given for light polarised across c, where the crystal conducts best. With the transitions between bands, the lowest plasmon lies at 14.16 eV, where that polarisation's ε₁ rises through zero and ε₂, with the free electrons' part, is 0.56.", "For light polarised across c, the ε₂ of the transitions between bands is already over 1 at 0.3 eV, the lowest energy that is looked at, so no onset is given. A clear window, in which it stays under 1 just above the plasmon, is looked for only where the plasmon lies under 5 eV.", "The absorption of a small sphere of it in water has no strong, clear peak between 0.5 and 5 eV, but rises to 58 μm² per μm³ by 5 eV. The sphere's plasmon needs ε₁ near −3.5 and a small ε₂.", "From 0.3 eV, the lowest energy that is looked at, to 1.75 eV, ε₁ is negative for one polarisation and positive for another. But to count as hyperbolic it has to be larger in size than ε₂ in both, and no such range is 0.05 eV wide. Within that stretch it comes nearest at 0.47 eV, where ε is −99 + 104i across c and 40 + 48i along c."]}, "run_times": {"this_property": ["r²SCAN single point with independent-particle optics (10 atoms, 294 k-points, 147-point k-mesh for the optics, 157 bands, k·p interpolation between the k-points): 92 s on 4 vCPUs (AMD EPYC)."]}}